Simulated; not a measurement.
{"formula": "RbAgCaCl4", "space_group": "P2_1/m", "property": "effective masses", "method": {"name": "r²SCAN+rVV10 without spin–orbit coupling or phonons, as the bare bands' conductivity masses, averaged over each edge's carriers at 300 K", "program": "The DFT code and BoltzTraP2 26.3.1", "known_error": "We have no test on bands as narrow as its holes', whose masses depend strongly on the functional, and whose real carriers often hop as small polarons, while in our tests the electrons' masses of 12 semiconductors were 8% off HSE06's."}, "notes": ["A carrier's mass is the harmonic mean over directions.", "The distance to the next band is the least at one k-point, among the states within 0.1 eV of the edge.", "Values are capped at 50 mₑ. A heavier mass is only rough, and the interpolation's noise can make it far too light.", "Coordinates of k are in the reciprocal axes of the conventional cell.", "The remaining notes are on the crystal's structure and ground state.", "r²SCAN+rVV10 puts Cu's and Ag's filled d levels too high, so such a compound's gap is typically 1 to 2 eV too narrow, and can close."], "caution": "Some of these results are doubtful; see the notes after them.", "values": {"electron_mass_mₑ": 0.49, "electron_masses_by_direction_mₑ": {"at 21° from [10−1]": 0.52, "across that direction": 0.48}, "electron_density_of_states_mass_mₑ": 0.48, "effective_density_of_conduction_states_at_300_K_per_cm3": 8.4e+18, "conduction_bottom_at": "Γ", "distance_to_the_next_conduction_band_eV": 1.43, "hole_mass_mₑ": 3.1, "hole_masses_by_direction_mₑ": {"along b": 1.1, "along a": 13, "normal to the ab plane": "over 50"}, "hole_density_of_states_mass_mₑ": 6.9, "effective_density_of_valence_states_at_300_K_per_cm3": 4.6e+20, "valence_top_at": "zone-boundary point k = (0.5, 0, −0.5)", "distance_to_the_next_valence_band_eV": 0.01}, "structure": {"cell": {"a": 6.835, "b": 6.89, "c": 8.274, "beta": 97.53}, "sites": [["Rb", "2e", 0.1854, 0.25, 0.0551], ["Ag", "2e", 0.3687, 0.25, 0.6803], ["Ca", "2e", 0.8219, 0.25, 0.5481], ["Cl", "2e", 0.4514, 0.25, 0.3914], ["Cl", "2e", 0.694, 0.25, 0.8584], ["Cl", "4f", 0.0917, 0.5068, 0.7052]], "relaxed_in": "r²SCAN+rVV10", "starting_structure": "a calculated one from the Alexandria database"}, "ground_state": {"method": "r²SCAN+rVV10", "program": "dft", "energy_above_hull_meV_per_atom": 70, "magnetic_order": "none"}, "notes_on_the_results": {"notes": ["Holes, whose edge lies at the zone-boundary point k = (0.5, 0, −0.5): 1.14 mₑ along b, 13.4 along a and 57 normal to the ab plane, with a harmonic mean of 3.09. Their density-of-states mass, with all bands and valleys, is 6.95 mₑ. At the edge's own wavevector, the next band lies 0.07 eV lower. Among the states within 0.1 eV of the edge, that vertical distance falls to about 0.01 eV.", "HSE06 puts the valence top at zone-boundary point k = (0.5, 0, 0), so the holes' masses may differ from these."]}, "run_times": {"this_property": ["r²SCAN+rVV10 single point with band energies, 5 runs (14 atoms, 30 k-points): from 15 s (bands at 252 k-points) to 26 s (bands at 48 k-points) on 16 vCPUs (Intel Xeon), summing to 1.7 min.", "r²SCAN+rVV10 single point with band energies (14 atoms, 30 k-points, bands at 1 k-point): 11 s on 4 vCPUs (Intel Xeon).", "BoltzTraP2, band interpolation and Boltzmann transport (14 atoms, 7 bands, 512 irreducible k-points): 5 s on 4 vCPUs (Intel Xeon).", "Together these used 28 vCPU-minutes."]}}